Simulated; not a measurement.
{"formula": "MgTa2Pd9", "space_group": "P4/mmm", "property": "optical response and colour of a metal", "method": {"name": "r²SCAN", "program": "dft", "known_error": "In our tests on 21 metals, its reflectance near 633 nm missed the measured one by 4 percentage points in the median, but by 19 to 28 in copper, TiN and AuAl₂, and in an earlier test by 38 in VN."}, "notes": ["The spectrum is that of independent particles, without local fields or spin–orbit coupling. The free electrons' damping isn't calculated, but taken as 0.1 eV. The transitions between bands are smeared by 0.1 eV, and their lifetimes, which would smooth peaks and dips, are left out.", "A reflectance is a flat surface's at normal incidence, and the colour is that of its mirror reflection in daylight. They and ε are means over polarisations. The film is free-standing and has that mean ε, and the sunlight is AM1.5G. The sphere is far smaller than the wavelength, and a value for a range is a mean over photon energy. The dip is the lowest clear local minimum from 390 to 750 nm, and its place is only rough.", "The lowest plasmon is taken as the first energy at which ε₁ rises through zero with an ε₂ under 2, or under 5 if that zero is sharp. The strongest peak of energy loss can lie far higher. Over 8 eV ε₁ often grazes zero, so the plasmon can be many eV wide, and another zero could have counted. Its energy hasn't been tested against measurement."], "values": {"unscreened_plasma_energy_of_free_electrons_eV": 2.15, "least_unscreened_plasma_energy_over_polarisations_eV": 1.73, "polarisation_of_plasmon_and_onset": "across c", "lowest_plasmon_eV": 21.22, "interband_onset_eV": null, "reflectance_percent": {"450 nm": 61, "550 nm": 64, "633 nm": 60, "650 nm": 60}, "permittivity_at_633_nm": {"ε1": 14, "ε2": 39}, "dip_in_reflectance": {"wavelength_nm": 400, "reflectance_percent": 58}, "interband_ε2": {"0.5 eV": 17, "0.75 eV": 19, "1 eV": 22, "1.25 eV": 27, "1.5 eV": 44, "2 eV": 39, "3 eV": 22, "5 eV": 7.0}, "colour_CIELAB": {"L*": 83, "a*": -4, "b*": 2, "C*": 4}, "sunlight_absorbed_by_an_opaque_piece_percent": 41, "daylight_through_a_10_nm_film_percent": 10, "width_of_hyperbolic_range_eV": 0.0, "absorption_of_a_small_sphere_in_water_um2_per_um3": {"400 to 700 nm": 8.5, "700 to 1350 nm": 2.0}, "mean_interband_ε2_from_800_to_2500_nm": 26}, "structure": {"cell": {"a": 3.931, "c": 11.808}, "sites": [["Mg", "1a", 0, 0, 0], ["Ta", "2g", 0, 0, 0.3258], ["Pd", "1c", 0.5, 0.5, 0], ["Pd", "2e", 0, 0.5, 0.5], ["Pd", "2h", 0.5, 0.5, 0.3377], ["Pd", "4i", 0, 0.5, 0.1729]], "relaxed_in": "r²SCAN", "starting_structure": "a calculated one from the Alexandria database"}, "ground_state": {"method": "r²SCAN", "program": "dft", "energy_above_hull_meV_per_atom": 15, "magnetic_order": "none"}, "notes_on_the_results": {"notes": ["The free electrons' plasma energy is 2.15 eV (2.3 across c and 1.7 along c). The plasmon is given for light polarised across c, where the crystal conducts best. That polarisation's ε₁ first rises through zero at 0.32 eV, but with an ε₂ of 22 that is too damped to count as a plasmon. The lowest zero that is sharp, or has little loss, is the plasmon at 21.22 eV.", "Up to 8 eV, the mean ε₂ of the transitions between bands has a local peak of 43 at 1.6 eV. For light polarised across c, the ε₂ of the transitions between bands is already over 1 at 0.3 eV, the lowest energy that is looked at, so no onset is given. A clear window, in which it stays under 1 just above the plasmon, is looked for only where the plasmon lies under 5 eV.", "At 633 nm, depending on the polarisation, it reflects 62% across c and 57% along c, a contrast of 5 points.", "The absorption of a small sphere of it in water has no strong, clear peak between 0.5 and 5 eV, but rises to 74 μm² per μm³ by 5 eV. The sphere's plasmon needs ε₁ near −3.5 and a small ε₂.", "From 2.25 eV to 2.42 eV, ε₁ is negative for one polarisation and positive for another, and that is the widest of several such stretches. But to count as hyperbolic it has to be larger in size than ε₂ in both, and no such range is 0.05 eV wide. Within that stretch it comes nearest at 2.36 eV, where ε is −7.0 + 37i across c and 9.3 + 47i along c."]}, "run_times": {"this_property": ["r²SCAN single point with independent-particle optics (12 atoms, 324 k-points, 162-point k-mesh for the optics, 212 bands, k·p interpolation between the k-points): 7.0 min on 4 vCPUs (Intel Xeon)."]}}